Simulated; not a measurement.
{"formula": "Ti3RhGa2", "space_group": "P4/mmm", "property": "plasma frequency and Fermi velocity", "method": {"name": "r²SCAN", "program": "The DFT code and BoltzTraP2 26.3.1", "known_error": "In our tests on 28 metals, its plasma frequencies missed the measured ones by 13% in the median and were mostly too high, most of all in the magnets Fe and FeSn, at 1.7 and 2.6 times the measured."}, "notes": ["BoltzTraP2 interpolated the bands from 1277 irreducible k-points. The sums over the Fermi surface are at 300 K, without spin–orbit coupling, averaged over magnetic domains. The plasma frequency is Drude's, unscreened. All electrons are taken to have one mean free path λ, which isn't calculated. Correlations that make electrons heavier are left out.", "These are the figures of the magnetic order that is given, and can change much with that order."], "caution": "The crystal's structure or ground state is in some doubt; see the notes after the results.", "values": {"plasma_frequency_eV": 3.23, "rms_fermi_velocity_1e5_m_per_s": 3.07, "resistivity_times_mean_free_path_1e-16_ohm_m2": 15.7, "lowest_plasma_frequency_eV": 3.21, "highest_plasma_frequency_eV": 3.25, "resistivity_times_mean_free_path_along_best_axis_1e-16_ohm_m2": 15.2, "resistivity_times_mean_free_path_along_worst_axis_1e-16_ohm_m2": 17.0}, "structure": {"cell": {"a": 2.848, "c": 11.352}, "sites": [["Ti", "1a", 0, 0, 0], ["Ti", "2g", 0, 0, 0.3453], ["Rh", "1d", 0.5, 0.5, 0.5], ["Ga", "2h", 0.5, 0.5, 0.1714]], "relaxed_in": "r²SCAN", "starting_structure": "a calculated one from the Alexandria database"}, "ground_state": {"method": "r²SCAN", "program": "dft", "energy_above_hull_meV_per_atom": 69, "magnetic_order": "antiferromagnetic", "kind_of_order_is_decided_in_this_method": false}, "notes_on_the_results": {"notes": ["The plasma frequency is 3.21 eV in the ab plane and 3.25 along c, with a root mean square of 3.23. On their own k-mesh, these sums have 0.65 states per eV and atom at the Fermi level.", "The resistivity times λ is 15.2 × 10⁻¹⁶ Ω m² in the ab plane and 17.0 along c, with a harmonic mean of 15.7.", "The remaining notes are on the crystal's structure and ground state.", "The magnetic order is undecided, since the lowest states are too close to rank with confidence. DFT often gives a metal weak moments that the real one lacks, so this one's may not be real.", "In its magnetic order, a distortion strains the crystal by up to 0.2%, which is averaged out in the structure that is given."]}, "run_times": {"this_property": ["r²SCAN single point with band energies, 8 runs (12 atoms, 432 k-points, spin-polarised): from 21 s (bands at 84 k-points) to 51 s (bands at 320 k-points) on 16 vCPUs (AMD EPYC), summing to 5.5 min.", "BoltzTraP2, band interpolation and Boltzmann transport, 4 runs (12 atoms, 18 bands): from 4 s (84 irreducible k-points) to 15 s (1,277 irreducible k-points) on 4 vCPUs (AMD EPYC), summing to 30 s.", "Together these used 90 vCPU-minutes."]}}